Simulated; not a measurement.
{"material": "amorphous Si₃N₄", "defect": "Se in place of N", "method": "These results are calculated by density functional theory, in the hybrid HSE06 unless a key names another functional. The film is modelled by 6 periodic cells, with no surface, which were chosen from 32 for a low energy, a wide gap and few dangling bonds. First learned NEP potentials quenched them from the melt at about 20 K/ps and a chosen density, with springs against gas molecules, and the learned PET-MAD-S 1.6 annealed those. r²SCAN then aged each by keeping whichever of over 100 local disturbances lowered it, and r²SCAN+rVV10 relaxed it to zero stress. Plain r²SCAN then relaxed its atoms once more. Each site is a random N atom of a cell. The film only relaxes about the defect, and isn't melted or annealed with it, so an impurity that was there during growth may be bonded otherwise. Our plane-wave PAW DFT code relaxed each charge at fixed volume and spin, first in r²SCAN (500 eV) from distorted starts and from the neighbouring charges' structures, and then in HSE06 (450 eV) from the best of those, at Γ. Spin–orbit coupling and zero-point motion are left out. Charged cells have Kumagai and Oba's correction, and vertical levels that of Gake et al., both in our own code, with the film's dielectric constants from perturbation theory in r²SCAN, at Γ in one to three of its cells.", "known_error": "In our tests, mostly on vacancies, H and main-group guests in oxides and nitrides, a site's thermodynamic level in HSE06 moved by 0.05 eV in VASP at the same structures (root mean square), by 0.2 in a cell four times as large, and by 0.2 with 60% more starts, which moved a mean of six sites by 0.1. Most hardly moved, and a few by 1 eV or more. Those starts moved HSE06's vertical levels by 0.4 eV, and formation energies in both HSE06 and r²SCAN by 0.2, apart from two sites in Si₃N₄. Where we compared them, HSE06's gaps of such cells lay from about 1.5 eV under measured ones (SiO₂ and AlN) to about 1 over (Nb₂O₅), so whether a level near an edge is in a real film's gap isn't settled.", "check_against_measurements": "We found no measured level of an identified defect in an amorphous nitride. In HSE06, eleven vertical levels in amorphous oxides were 0.9 eV from measured absorption, photoemission and detrapping energies (root mean square), which misses our bar of 0.6, though an absorption also has the attraction that these leave out. The error in a change was 1.2 eV, against 2.1 for predicting none. HSE06's thermodynamic levels in two silicate glasses failed against redox potentials in melts: under 80% of pairs were in order, and changes were worse than predicting none. A melt compensates each charge and these cells don't, and the errors follow the defect's charge, by about 1 eV for each unit.", "warnings": ["Some of these results are doubtful; see the notes after them."], "definitions": "A level is the Fermi level at which two relaxed charges are equal in energy, whatever barrier lies between them. A vertical level keeps the atoms of its first charge, and has no attraction between electron and hole. Each method's edges are its own highest filled and lowest empty levels of the same cell with nothing added. They can be tail states, and they and the film's own traps can lie on the miscoordinated atoms that a fast quench leaves. U is the level at which a charge gains an electron less that at which it loses one. It is given only at sites where every carrier is on or beside the defect, so its mean needn't be the difference of the mean levels. A carrier counts as spread if under about half of it lies in a sphere of 15 atoms' volume. So small a cell can't hold a shallow, hydrogen-like state. A state with no unpaired electron is spin-restricted. Each method has its own state of each charge, which is the lowest that it found, except that one with a spread carrier has to be 0.7 eV lower to count, and one with a carrier trapped elsewhere 0.5 eV. Charges that weren't tried can be lower, as the film itself can trap further carriers. A bond is any contact within 0.45 Å of the covalent radii's sum that no third atom bridges at over 80°. Formation energies have the Fermi level at the method's own valence edge, and exchange atoms with trigonal Se and N₂ molecules. They leave out what the glass itself gained, where undoing the defect shows a gain. An atom's spin or share is that in its Voronoi cell.", "charges_tried": ["+2", "+1", "0", "−1"], "site": "4 of 6", "place_angstrom": [7.17, 5.26, 3.31], "bonds_of_the_N_that_was_there_in_r2scan": "Si at 1.66, Si at 1.73, Si at 1.80 Å", "the_host_cells_atoms_by_number_of_bonds_in_r2scan": {"N": {"2": 3, "3": 56, "4": 5}, "Si": {"4": 46, "5": 2}}, "structure_before_relaxing_made_from_the_r2scan_host": {"lattice_angstrom": [[10.895, -0.11, -0.23], [-0.111, 10.593, 0.037], [-0.231, 0.037, 10.568]], "positions_angstrom": {"N1": [8.18, 4.23, 0.93], "N2": [6.52, 0.1, 9.46], "N3": [7.82, 9.2, 4.79], "N4": [3.16, 2.53, 0.58], "N5": [0.16, 4.86, 8.09], "N6": [5.73, 0.32, 6.84], "N7": [5.23, 3.56, 2.25], "N8": [5.9, 0.13, 4.06], "N9": [1.57, 10.33, 7.78], "N10": [7.11, 6.58, 0.59], "N11": [5.29, 4.15, 7.15], "N12": [2.09, 9.65, 10.44], "N13": [7.27, 9.54, 2.02], "N14": [4.32, 7.58, 6.56], "N15": [3.23, 3.65, 5.17], "N16": [2.48, 4.24, 2.72], "N17": [7.47, 2.34, 8.16], "N18": [1.25, 0.19, 2.22], "N19": [9.86, 2.35, 6.88], "N20": [9.54, 6.27, 9.98], "N21": [8.59, 1.46, 0.4], "N22": [4.88, 6.47, 9.06], "N23": [1.02, 7.09, 6.51], "N24": [9.58, 3.28, 4.01], "N25": [4.81, 5.26, 4.49], "N26": [6.9, 1.74, 2.34], "N27": [1.92, 1.7, 6.45], "N28": [6.91, 8.38, 7.76], "N29": [8.71, 10.39, 7.96], "N30": [4.51, 9.2, 8.72], "N31": [4.66, 8.19, 0.63], "N32": [4.71, 6.1, 1.79], "N33": [8.92, 7.16, 2.11], "N34": [7.29, 5.13, 8.63], "N35": [2.18, 9.92, 4.8], "N36": [9.76, 3.53, 9.56], "N37": [10.87, 2.75, 1.55], "N38": [8.37, 8.78, 10.25], "N39": [5.85, 2.62, 10.38], "N40": [7.79, 4.11, 5.99], "N41": [1.22, 1.8, 4.05], "N42": [1.27, 2.48, 8.97], "N43": [5.33, 8.03, 3.6], "N44": [9.33, 7.93, 6.5], "N45": [3.6, 4.05, 9.38], "N46": [-0.28, 8.82, 8.97], "N47": [2.66, 8.55, 2.48], "N48": [1.31, 4.8, 0.21], "N49": [10.42, 10.21, 5.78], "N50": [2.99, 6.85, 4.39], "N51": [9.47, 0.51, 3.03], "N52": [5.72, 2.46, 4.88], "N53": [2.82, 5.52, 7.28], "N54": [0.02, 5.5, 2.73], "N55": [2.38, 7.81, 8.79], "N56": [3.78, 1.49, 3.0], "N57": [8.13, 1.24, 5.53], "N58": [3.88, 1.31, 8.79], "N59": [9.49, 5.95, 4.81], "N60": [0.95, 4.51, 5.32], "N61": [0.29, 7.95, 4.06], "N62": [0.25, 8.2, 1.18], "N63": [6.75, 6.78, 5.57], "Si64": [7.53, 9.54, 8.91], "Si65": [2.08, 3.61, 10.06], "Si66": [6.29, 0.96, 5.51], "Si67": [5.5, 5.11, 2.94], "Si68": [5.27, 7.87, 7.98], "Si69": [10.62, 7.15, 2.35], "Si70": [8.03, 5.71, 1.96], "Si71": [4.94, 7.01, 5.02], "Si72": [5.34, 6.65, 0.23], "Si73": [1.35, 0.1, 6.06], "Si74": [7.65, 8.09, 6.18], "Si75": [7.79, 5.53, 4.99], "Si76": [4.2, 5.05, 8.19], "Si77": [5.13, 0.16, 8.33], "Si78": [10.46, 7.28, 5.35], "Si79": [6.63, 3.06, 1.33], "Si80": [-0.21, 3.17, 8.38], "Si81": [4.85, 3.74, 5.55], "Si82": [8.1, 0.59, 1.91], "Si83": [1.75, 2.88, 5.28], "Si84": [2.38, 0.58, 3.5], "Si85": [2.02, 8.28, 4.08], "Si86": [7.11, 1.65, 9.69], "Si87": [3.44, 8.7, 9.91], "Si88": [10.62, 5.05, 9.49], "Si89": [6.99, 3.97, 7.55], "Si90": [8.9, 2.9, 5.45], "Si91": [9.89, 9.35, 7.28], "Si92": [9.53, 2.9, 0.5], "Si93": [7.93, 5.56, 10.0], "Si94": [7.91, 8.21, 1.15], "Si95": [9.12, -0.08, 4.68], "Si96": [0.98, 4.37, 1.87], "Si97": [1.35, 9.15, 8.96], "Si98": [4.19, 7.75, 2.26], "Si99": [2.68, 7.22, 7.19], "Si100": [3.54, 2.98, 2.14], "Si101": [11.0, 1.32, 2.58], "Si102": [2.93, 5.1, 4.26], "Si103": [5.48, 1.63, 3.37], "Si104": [6.51, 9.3, 3.63], "Si105": [1.56, 9.36, 1.39], "Si106": [1.18, 5.39, 6.84], "Si107": [2.27, 1.35, 8.1], "Si108": [10.42, 4.69, 4.07], "Si109": [8.53, 1.32, 7.27], "Si110": [9.9, 7.98, 10.1], "Si111": [4.21, 2.55, 9.93], "Se112": [7.17, 5.26, 3.31]}}, "gap_in_hse06_ev": 4.14, "gap_in_r2scan_ev": 3.26, "levels": [{"charges": "+2/+1", "above_valence_edge_in_hse06_ev": 0.11, "below_conduction_edge_in_hse06_ev": 4.03, "above_valence_edge_in_r2scan_ev": -0.39, "notes_on_hse06": ["Here a carrier lies mainly on the film's atoms beyond the defect's first neighbours at charge +2, in a trap that the film has anyway or that the defect made."]}, {"charges": "+1/0", "above_valence_edge_in_hse06_ev": 1.78, "below_conduction_edge_in_hse06_ev": 2.36, "above_valence_edge_in_r2scan_ev": 1.15, "notes_on_hse06": ["Here the spin changes on the atoms beside the Se, and hardly on the Se itself."]}, {"charges": "0/−1", "above_valence_edge_in_hse06_ev": 2.41, "below_conduction_edge_in_hse06_ev": 1.73, "above_valence_edge_in_r2scan_ev": 1.87, "notes_on_hse06": ["Here the spin changes on the atoms beside the Se, and hardly on the Se itself."]}], "vertical_levels": [{"from_charge": "+1", "to_charge": "0", "above_valence_edge_in_hse06_ev": 3.2, "below_conduction_edge_in_hse06_ev": 0.93}, {"from_charge": "0", "to_charge": "+1", "above_valence_edge_in_hse06_ev": 0.89, "below_conduction_edge_in_hse06_ev": 3.25}, {"from_charge": "0", "to_charge": "−1", "above_valence_edge_in_hse06_ev": 3.42, "below_conduction_edge_in_hse06_ev": 0.71}, {"from_charge": "−1", "to_charge": "0", "above_valence_edge_in_hse06_ev": 1.33, "below_conduction_edge_in_hse06_ev": 2.8}], "u_by_charge_in_hse06_ev": {"0": 0.63}, "states_in_hse06": [{"charge": "+2", "unpaired_electrons": 1, "carriers": "some trapped elsewhere in the film", "lowest_of_the_charges_tried_at_fermi_levels": "below 0.11 eV", "formation_energy_in_r2scan_ev": 3.7, "correction_included_in_hse06_ev": 1.08, "bonds_of_the_added_Se": "Si at 2.19, Si at 2.28, Si at 2.29, Si at 2.70 Å", "atoms_with_most_spin": [{"atom": "N6", "spin": 0.73, "from_the_added_atom_angstrom": 5.7, "bonds": "Si at 1.65, Si at 1.68 Å"}, {"atom": "N17", "spin": 0.15, "from_the_added_atom_angstrom": 5.3, "bonds": "Si at 1.72, Si at 1.74, Si at 1.80 Å"}], "other_minima": [{"uncorrected_energy_over_this_in_hse06_ev": 0.06, "unpaired_electrons": 1}, {"uncorrected_energy_over_this_in_hse06_ev": 0.26, "unpaired_electrons": 1}], "unpaired_electrons_tried_in_either_method": [1], "starts": {"HSE06": 3, "r²SCAN": 18}, "largest_force_ev_per_angstrom": 0.035, "relaxed_positions_of_atoms_that_moved_over_0.15_angstrom": {"N1": [8.3, 4.22, 0.83], "N6": [5.89, 0.48, 6.94], "N10": [7.04, 6.72, 0.41], "N24": [9.71, 3.24, 4.17], "N32": [4.59, 6.17, 1.65], "N34": [7.16, 5.02, 8.78], "N40": [7.95, 4.08, 6.24], "N54": [-0.23, 5.44, 2.68], "N59": [9.6, 5.93, 4.97], "N60": [1.1, 4.58, 5.26], "Si67": [5.29, 5.15, 2.77], "Si69": [10.6, 7.31, 2.34], "Si70": [8.89, 5.42, 2.01], "Si75": [7.96, 5.57, 5.42], "Si90": [9.0, 2.87, 5.59], "Se112": [7.41, 4.63, 3.41]}}, {"charge": "+1", "unpaired_electrons": 0, "lowest_of_the_charges_tried_at_fermi_levels": "above 0.11 eV and below 1.78 eV", "formation_energy_in_r2scan_ev": 3.31, "correction_included_in_hse06_ev": 0.35, "bonds_of_the_added_Se": "Si at 2.18, Si at 2.28, Si at 2.33, Si at 2.67 Å", "other_minima": [{"uncorrected_energy_over_this_in_hse06_ev": 0.07, "unpaired_electrons": 0}], "unpaired_electrons_tried_in_either_method": [0], "starts": {"HSE06": 2, "r²SCAN": 11}, "largest_force_ev_per_angstrom": 0.036, "relaxed_positions_of_atoms_that_moved_over_0.15_angstrom": {"N1": [8.26, 4.26, 0.7], "N6": [5.89, 0.44, 6.92], "N7": [5.08, 3.54, 2.17], "N10": [6.95, 6.78, 0.72], "N20": [9.67, 6.24, 9.88], "N24": [9.73, 3.27, 4.12], "N32": [4.51, 6.13, 1.69], "N40": [7.89, 4.06, 6.12], "N59": [9.61, 5.93, 4.95], "N60": [1.09, 4.57, 5.25], "Si67": [5.22, 5.1, 2.8], "Si70": [8.06, 5.81, 1.57], "Si75": [7.97, 5.58, 5.36], "Si88": [10.88, 5.15, 9.47], "Si93": [8.44, 5.0, 9.62], "Se112": [7.4, 4.64, 3.3]}}, {"charge": "0", "unpaired_electrons": 1, "carriers": "on or beside the defect", "lowest_of_the_charges_tried_at_fermi_levels": "above 1.78 eV and below 2.41 eV", "formation_energy_in_r2scan_ev": 4.47, "bonds_of_the_added_Se": "Si at 2.20, Si at 2.27, Si at 2.32, Si at 2.65 Å", "atoms_with_most_spin": [{"atom": "Si79", "spin": 0.47, "from_the_added_atom_angstrom": 2.7, "bonds": "N at 1.69, N at 1.70, N at 1.74, Se at 2.65 Å"}], "unpaired_electrons_tried_in_either_method": [1], "starts": {"HSE06": 1, "r²SCAN": 21}, "largest_force_ev_per_angstrom": 0.036, "relaxed_positions_of_atoms_that_moved_over_0.15_angstrom": {"N1": [8.64, 4.5, 0.64], "N5": [0.35, 4.79, 8.01], "N6": [5.9, 0.4, 6.94], "N7": [4.96, 3.4, 2.35], "N10": [6.96, 6.8, 0.73], "N20": [9.79, 6.33, 9.67], "N24": [9.73, 3.28, 4.12], "N26": [6.71, 1.63, 2.31], "N32": [4.54, 6.06, 1.71], "N36": [9.81, 3.68, 9.47], "N40": [7.88, 4.07, 6.11], "N56": [3.67, 1.35, 3.03], "N59": [9.61, 5.94, 4.95], "N60": [1.1, 4.58, 5.22], "Si67": [5.23, 5.01, 2.82], "Si70": [8.07, 5.8, 1.55], "Si75": [7.95, 5.57, 5.3], "Si79": [6.37, 3.02, 1.41], "Si88": [10.95, 5.16, 9.4], "Si93": [8.55, 5.09, 9.57], "Si100": [3.37, 2.82, 2.18], "Se112": [7.41, 4.6, 3.27]}}, {"charge": "−1", "unpaired_electrons": 0, "carriers": "on or beside the defect", "lowest_of_the_charges_tried_at_fermi_levels": "above 2.41 eV", "formation_energy_in_r2scan_ev": 6.34, "correction_included_in_hse06_ev": 0.05, "bonds_of_the_added_Se": "Si at 2.19, Si at 2.25, Si at 2.25, Si at 2.70 Å", "unpaired_electrons_tried_in_either_method": [0, 2], "starts": {"HSE06": 1, "r²SCAN": 30}, "largest_force_ev_per_angstrom": 0.011, "relaxed_positions_of_atoms_that_moved_over_0.15_angstrom": {"N1": [8.74, 4.52, 0.68], "N5": [0.37, 4.79, 8.01], "N7": [4.93, 3.33, 2.44], "N10": [6.94, 6.82, 0.73], "N16": [2.38, 4.12, 2.78], "N20": [9.8, 6.33, 9.64], "N24": [9.75, 3.28, 4.16], "N26": [6.76, 1.78, 2.26], "N32": [4.52, 6.04, 1.73], "N36": [9.82, 3.68, 9.46], "N40": [7.93, 4.09, 6.19], "N56": [3.68, 1.32, 3.04], "N59": [9.64, 5.94, 4.99], "N60": [1.11, 4.57, 5.23], "Si67": [5.32, 4.96, 2.76], "Si70": [7.99, 5.75, 1.58], "Si75": [7.98, 5.57, 5.34], "Si79": [6.34, 3.23, 1.34], "Si88": [10.95, 5.16, 9.39], "Si93": [8.57, 5.08, 9.61], "Si100": [3.34, 2.79, 2.2], "Si106": [1.3, 5.41, 6.75], "Se112": [7.46, 4.61, 3.37]}}], "notes_on_the_results": {"warnings": ["In Si₃N₄, in both HSE06 and r²SCAN, a longer search lowered a few sites of defects in place of N by 2 eV or more, as the network rebonded about them, so these formation energies are the least settled."]}}